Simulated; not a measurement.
{"material": "amorphous Ti₀.₉Zr₀.₁O₂ on GaSb", "family": "amorphous insulators on silicon, germanium and other cubic channels", "design": {"channel": "GaSb", "host": "Ti", "guest": "Zr", "share": 0.1, "nitrogen": 0}, "what": "one periodic stack of amorphous Ti₀.₉Zr₀.₁O₂ and GaSb(001), with two interfaces", "formula": "Ga48Ti47Zr5O116Sb40", "method": "A stack is periodic, with two abrupt interfaces on GaSb(001), and has no native oxide, interlayer, hydrogen or fixed charge. Both of the channel's faces end in Ga. The insulator has just enough extra anions to take the electrons of the faces' cut bonds. The insulator was melted and quenched between the faces by the learned potential PET-MAD, with every mass set to 25 u, under restraints that keep the channel whole, its back bonds free of anions, the anions apart and the film unpolarised. Then r²SCAN relaxed it for up to about eight steps at one k-point, with the channel's inner planes held, and lined up the two sides by the potentials at their atoms. The insulator's edges are medians over 6 cells of the glass alone, which PET-MAD quenched and r²SCAN relaxed. They are from PBE0 with 1/ε∞ of exact exchange, in one snapshot of PET-MAD's zero-point and 300 K vibrations. The channel's edges are HSE06's at r²SCAN's lattice, with the valence edge raised as spin–orbit coupling raises r²SCAN's. The code is our DFT code, but for the channel's lattice and spin–orbit shift and the glass's ε∞, which are VASP's.", "check_against_measurements": {"summary": "This method failed its check, against internal photoemission from one group on 12 channels and photoemission from seven groups on silicon. Between channels, a change in the insulator's conduction edge over the channel's valence edge was 0.68 eV off (root mean square), where 0.5 was allowed and predicting no change gives 0.70. A change of insulator was 0.69 eV off for electrons, against 0.64, and 0.87 for holes, against 0.92. Without silica, both were about twice as far off as predicting no change. Against internal photoemission, the conduction edges of insulators other than silica lay 0.5 eV too low on silicon, on average, and 0.5 eV too high on germanium. Barriers for holes were 0.7 eV too high on average, and Al₂O₃'s and HfO₂'s on silicon 0.9 to 2.3 eV too high. Nine of the alloy channels weren't compared, SiGe among them. The channel's gap, which the barrier for electrons subtracts, is unchecked, as are the density, the permittivity and the bonds.", "properties": {}}, "caveats": ["The potential feels no long-range field, and it sets where the ions near the interface end up, and so the interface's dipole. Melting eight pairs again in r²SCAN moved their mean barriers by up to 0.7 eV, and the standard errors leave that out.", "A stack has a gap if r²SCAN gives it over 0.3 eV at its one k-point. The others are averaged in, and the mean is unsound if they are the majority.", "By our own rule, a cell is partly crystallised if its cations' strongest Bragg peak is over half a perfect crystal's. Glassy ones have 0.15 to 0.4 of it, and some lie between.", "The hybrid's gaps of these glasses can miss those of real films by about 2 eV either way. Silica's is 9.9 eV against a measured 8.9 (Afanas'ev and Stesmans, 2000)."], "this_stack": {"electron_barrier_ev": 0.729, "hole_barrier_ev": 3.59, "r2scan_gap_at_one_k_point_ev": 0.753}, "mean_of_all_stacks": {"electron_barrier_ev": 0.748, "hole_barrier_ev": 3.571, "percent_with_a_gap": 90.0}, "partly_crystallised": false, "strongest_bragg_peak_of_the_cations": 0.153, "mean_atom_of_the_channel_faces": {"bonds_to_insulator_anions": 2.188, "bonds_to_insulator_cations": 0.188, "bonds_along_the_face": 0.0, "share_with_under_four_bonds": 0.0}, "largest_force_left_ev_angstrom": 0.061, "quench_ps": 13.8, "structure_from_learned_potential": {"lattice_angstrom": [[12.272, 0.0, 0.0], [0.0, 12.272, 0.0], [0.0, 0.0, 32.156]], "sites_fractional": [["Ga", 0.9912, 0.988, 0.4698], ["Ga", 0.2526, 0.2642, 0.4691], ["Ga", 0.0064, 0.522, 0.4854], ["Ga", 0.2116, 0.712, 0.4826], ["Ga", 0.5167, 0.0168, 0.4743], ["Ga", 0.7877, 0.297, 0.4736], ["Ga", 0.4501, 0.4795, 0.4787], ["Ga", 0.7781, 0.7834, 0.4822], ["Sb", 0.1184, 0.3914, 0.4297], ["Sb", 0.377, 0.1261, 0.4277], ["Sb", 0.132, 0.8679, 0.4294], ["Sb", 0.3636, 0.6287, 0.4305], ["Sb", 0.619, 0.3849, 0.4335], ["Sb", 0.8769, 0.1354, 0.4292], ["Sb", 0.6328, 0.8778, 0.4309], ["Sb", 0.8752, 0.6316, 0.4339], ["Ga", 0.0054, 0.256, 0.3822], ["Ga", 0.2519, 0.9995, 0.3821], ["Ga", 0.9993, 0.7505, 0.3828], ["Ga", 0.2496, 0.5005, 0.3811], ["Ga", 0.5038, 0.2526, 0.3827], ["Ga", 0.753, 0.003, 0.3823], ["Ga", 0.5024, 0.7514, 0.3841], ["Ga", 0.75, 0.5047, 0.3846], ["Sb", 0.125, 0.125, 0.3339], ["Sb", 0.375, 0.375, 0.3339], ["Sb", 0.125, 0.625, 0.3339], ["Sb", 0.375, 0.875, 0.3339], ["Sb", 0.625, 0.125, 0.3339], ["Sb", 0.875, 0.375, 0.3339], ["Sb", 0.625, 0.625, 0.3339], ["Sb", 0.875, 0.875, 0.3339], ["Ga", 0.0, 0.0, 0.2862], ["Ga", 0.25, 0.25, 0.2862], ["Ga", 0.0, 0.5, 0.2862], ["Ga", 0.25, 0.75, 0.2862], ["Ga", 0.5, 0.0, 0.2862], ["Ga", 0.75, 0.25, 0.2862], ["Ga", 0.5, 0.5, 0.2862], ["Ga", 0.75, 0.75, 0.2862], ["Sb", 0.125, 0.375, 0.2385], ["Sb", 0.375, 0.125, 0.2385], ["Sb", 0.125, 0.875, 0.2385], ["Sb", 0.375, 0.625, 0.2385], ["Sb", 0.625, 0.375, 0.2385], ["Sb", 0.875, 0.125, 0.2385], ["Sb", 0.625, 0.875, 0.2385], ["Sb", 0.875, 0.625, 0.2385], ["Ga", 0.0, 0.25, 0.1908], ["Ga", 0.25, 0.0, 0.1908], ["Ga", 0.0, 0.75, 0.1908], ["Ga", 0.25, 0.5, 0.1908], ["Ga", 0.5, 0.25, 0.1908], ["Ga", 0.75, 0.0, 0.1908], ["Ga", 0.5, 0.75, 0.1908], ["Ga", 0.75, 0.5, 0.1908], ["Sb", 0.125, 0.125, 0.1431], ["Sb", 0.375, 0.375, 0.1431], ["Sb", 0.125, 0.625, 0.1431], ["Sb", 0.375, 0.875, 0.1431], ["Sb", 0.625, 0.125, 0.1431], ["Sb", 0.875, 0.375, 0.1431], ["Sb", 0.625, 0.625, 0.1431], ["Sb", 0.875, 0.875, 0.1431], ["Ga", 0.9896, 0.0049, 0.093], ["Ga", 0.2424, 0.261, 0.0948], ["Ga", 0.9928, 0.5072, 0.096], ["Ga", 0.2446, 0.7585, 0.0929], ["Ga", 0.5005, 0.9996, 0.0939], ["Ga", 0.7437, 0.2586, 0.0945], ["Ga", 0.4881, 0.5099, 0.0952], ["Ga", 0.7473, 0.7591, 0.0921], ["Sb", 0.1046, 0.3774, 0.0485], ["Sb", 0.3774, 0.1356, 0.0508], ["Sb", 0.1059, 0.8731, 0.0444], ["Sb", 0.3692, 0.6331, 0.043], ["Sb", 0.6169, 0.3894, 0.0485], ["Sb", 0.8535, 0.1304, 0.0437], ["Sb", 0.6216, 0.8863, 0.0398], ["Sb", 0.8865, 0.6443, 0.0475], ["Ga", 0.9919, 0.231, 0.9947], ["Ga", 0.2155, 0.0392, 0.0127], ["Ga", 0.0067, 0.7388, 0.9775], ["Ga", 0.1977, 0.5332, 0.0044], ["Ga", 0.4895, 0.2674, 0.0015], ["Ga", 0.7346, 0.0214, 0.9833], ["Ga", 0.5267, 0.7291, 0.9947], ["Ga", 0.7331, 0.5373, 0.0077], ["O", 0.3732, 0.0783, 0.687], ["O", 0.5971, 0.1294, 0.4966], ["O", 0.0636, 0.8566, 0.942], ["Ti", 0.8723, 0.4168, 0.9209], ["O", 0.8655, 0.4163, 0.8587], ["O", 0.6583, 0.239, 0.6508], ["Ti", 0.9682, 0.1039, 0.6175], ["Zr", 0.7254, 0.9896, 0.863], ["O", 0.1122, 0.0371, 0.8907], ["O", 0.0056, 0.2468, 0.6453], ["O", 0.596, 0.6182, 0.593], ["O", 0.1911, 0.4375, 0.7785], ["O", 0.8323, 0.6739, 0.8048], ["O", 0.8953, 0.952, 0.5971], ["O", 0.1442, 0.1761, 0.9945], ["O", 0.0438, 0.3329, 0.7341], ["O", 0.8009, 0.6211, 0.8767], ["Ti", 0.5878, 0.885, 0.7844], ["O", 0.096, 0.6165, 0.9717], ["Ti", 0.6975, 0.6957, 0.8421], ["O", 0.9712, 0.5187, 0.5457], ["O", 0.5733, 0.529, 0.7351], ["O", 0.6517, 0.6473, 0.979], ["O", 0.208, 0.6394, 0.6112], ["Ti", 0.3666, 0.8829, 0.5474], ["Ti", 0.6138, 0.9046, 0.686], ["Ti", 0.9353, 0.6409, 0.6763], ["Ti", 0.6386, 0.2035, 0.9131], ["Ti", 0.2795, 0.2003, 0.6885], ["Ti", 0.191, 0.7158, 0.8439], ["Ti", 0.3095, 0.7385, 0.6362], ["Ti", 0.6281, 0.1998, 0.5431], ["Zr", 0.0077, 0.0822, 0.842], ["Ti", 0.6807, 0.6879, 0.6328], ["O", 0.8938, 0.3968, 0.49], ["O", 0.0945, 0.224, 0.8254], ["Ti", 0.3853, 0.3648, 0.5543], ["O", 0.7507, 0.4576, 0.7565], ["O", 0.7579, 0.0029, 0.6807], ["O", 0.1119, 0.123, 0.5934], ["Ti", 0.4147, 0.0471, 0.751], ["Ti", 0.8634, 0.912, 0.6531], ["O", 0.2273, 0.4701, 0.9514], ["O", 0.258, 0.2821, 0.5631], ["O", 0.4306, 0.9773, 0.5914], ["Ti", 0.454, 0.5958, 0.5883], ["O", 0.2371, 0.7418, 0.7823], ["O", 0.6338, 0.57, 0.8219], ["O", 0.0006, 0.6127, 0.6263], ["O", 0.5074, 0.2871, 0.5573], ["O", 0.8924, 0.9702, 0.8825], ["O", 0.2714, 0.0582, 0.7602], ["O", 0.8556, 0.9365, 0.9707], ["O", 0.4087, 0.4121, 0.8833], ["Ti", 0.06, 0.6186, 0.5754], ["O", 0.6182, 0.3204, 0.8116], ["Ti", 0.1278, 0.0252, 0.7475], ["O", 0.318, 0.2993, 0.8185], ["Ti", 0.4152, 0.9653, 0.6442], ["O", 0.1367, 0.4433, 0.6006], ["Ti", 0.152, 0.1347, 0.9377], ["O", 0.2321, 0.0158, 0.9542], ["O", 0.6458, 0.7303, 0.8951], ["O", 0.4498, 0.7177, 0.7466], ["O", 0.1968, 0.6601, 0.8979], ["O", 0.5646, 0.0232, 0.6552], ["O", 0.8722, 0.8983, 0.7469], ["O", 0.335, 0.2908, 0.7268], ["O", 0.2316, 0.2406, 0.9136], ["O", 0.3553, 0.3615, 0.495], ["Ti", 0.1411, 0.2857, 0.5975], ["O", 0.9436, 0.4915, 0.6992], ["O", 0.2706, 0.7199, 0.6933], ["Zr", 0.929, 0.5642, 0.8364], ["Ti", 0.0082, 0.2193, 0.7024], ["Ti", 0.7119, 0.5488, 0.7064], ["Ti", 0.6111, 0.4626, 0.7866], ["O", 0.3643, 0.4563, 0.6026], ["O", 0.8614, 0.2745, 0.7076], ["O", 0.0594, 0.6514, 0.7221], ["O", 0.3648, 0.5149, 0.7266], ["O", 0.8725, 0.7255, 0.9485], ["Ti", 0.7552, 0.6597, 0.9308], ["O", 0.7862, 0.5102, 0.9518], ["O", 0.3317, 0.8973, 0.897], ["O", 0.8198, 0.6644, 0.7227], ["O", 0.0843, 0.9971, 0.7986], ["O", 0.013, 0.7544, 0.5614], ["Ti", 0.9153, 0.8612, 0.5482], ["O", 0.1748, 0.4827, 0.6867], ["O", 0.711, 0.4358, 0.6746], ["O", 0.7115, 0.0692, 0.9269], ["O", 0.9956, 0.1109, 0.9496], ["Ti", 0.2369, 0.4978, 0.6344], ["O", 0.6072, 0.6503, 0.6794], ["Ti", 0.4601, 0.6144, 0.7073], ["O", 0.485, 0.1579, 0.7768], ["O", 0.7042, 0.1562, 0.8517], ["O", 0.2387, 0.2829, 0.6449], ["O", 0.0721, 0.6348, 0.8306], ["O", 0.7977, 0.6143, 0.6481], ["O", 0.6249, 0.0133, 0.8089], ["O", 0.5433, 0.9688, 0.733], ["Ti", 0.685, 0.1049, 0.6363], ["O", 0.6678, 0.8179, 0.7397], ["O", 0.4582, 0.4364, 0.7958], ["O", 0.9208, 0.201, 0.8726], ["O", 0.5835, 0.9335, 0.8835], ["O", 0.0242, 0.9942, 0.5276], ["O", 0.8499, 0.2803, 0.7942], ["O", 0.4031, 0.7359, 0.586], ["O", 0.3922, 0.3351, 0.9674], ["O", 0.1706, 0.4298, 0.8741], ["O", 0.8577, 0.044, 0.8105], ["Zr", 0.8046, 0.3175, 0.6493], ["Ti", 0.1278, 0.5426, 0.9147], ["Ti", 0.8993, 0.3759, 0.5503], ["O", 0.2625, 0.9906, 0.5391], ["O", 0.7172, 0.1369, 0.753], ["Ti", 0.0743, 0.4895, 0.7285], ["O", 0.9753, 0.1037, 0.7412], ["O", 0.7602, 0.2747, 0.5311], ["O", 0.8293, 0.1607, 0.6191], ["O", 0.1623, 0.1682, 0.4966], ["Ti", 0.8147, 0.2736, 0.8514], ["O", 0.4887, 0.8395, 0.665], ["O", 0.8932, 0.8832, 0.4879], ["Zr", 0.4764, 0.8139, 0.8891], ["O", 0.5155, 0.2246, 0.8779], ["O", 0.7273, 0.8405, 0.8174], ["O", 0.2842, 0.8804, 0.6358], ["O", 0.1317, 0.8933, 0.7227], ["Ti", 0.3116, 0.3649, 0.9244], ["O", 0.467, 0.7651, 0.9457], ["O", 0.9812, 0.5279, 0.9033], ["O", 0.0118, 0.2913, 0.5625], ["O", 0.3537, 0.7228, 0.8472], ["O", 0.1475, 0.1446, 0.7038], ["O", 0.4209, 0.9171, 0.7885], ["Ti", 0.8433, 0.0466, 0.7556], ["O", 0.5867, 0.2134, 0.964], ["Ti", 0.803, 0.7751, 0.7611], ["O", 0.935, 0.7944, 0.6686], ["Ti", 0.9551, 0.9694, 0.9341], ["Ti", 0.1697, 0.7528, 0.7303], ["O", 0.1434, 0.8455, 0.858], ["O", 0.7178, 0.8318, 0.643], ["O", 0.6485, 0.0968, 0.5811], ["Ti", 0.8805, 0.3752, 0.7551], ["O", 0.5389, 0.7711, 0.821], ["O", 0.95, 0.3366, 0.955], ["Ti", 0.4564, 0.3257, 0.8428], ["Ti", 0.629, 0.1656, 0.7949], ["Ti", 0.3899, 0.7708, 0.7946], ["O", 0.2832, 0.7795, 0.5233], ["O", 0.8298, 0.4024, 0.5982], ["O", 0.9685, 0.4797, 0.7824], ["Ti", 0.3341, 0.4053, 0.7624], ["O", 0.9711, 0.0297, 0.6635], ["O", 0.7455, 0.3115, 0.907], ["O", 0.4498, 0.5137, 0.5363], ["O", 0.4056, 0.611, 0.6493], ["O", 0.4654, 0.9135, 0.5097], ["Ti", 0.1753, 0.3431, 0.8278], ["Ti", 0.1489, 0.0755, 0.5388], ["O", 0.7912, 0.7843, 0.5411], ["O", 0.1232, 0.6101, 0.5077], ["Ti", 0.1921, 0.9083, 0.9069]]}, "structure_after_r2scan": {"lattice_angstrom": [[12.272, 0.0, 0.0], [0.0, 12.272, 0.0], [0.0, 0.0, 32.156]], "sites_fractional": [["Ga", 0.9914, 0.9802, 0.47], ["Ga", 0.2537, 0.2523, 0.4685], ["Ga", 0.0073, 0.5071, 0.485], ["Ga", 0.2128, 0.7062, 0.4854], ["Ga", 0.5108, 0.0006, 0.473], ["Ga", 0.7848, 0.2858, 0.4737], ["Ga", 0.4526, 0.4665, 0.4784], ["Ga", 0.778, 0.7753, 0.4804], ["Sb", 0.1219, 0.3839, 0.43], ["Sb", 0.3776, 0.1183, 0.4271], ["Sb", 0.1324, 0.861, 0.4305], ["Sb", 0.3646, 0.6227, 0.4335], ["Sb", 0.6196, 0.3778, 0.4336], ["Sb", 0.879, 0.1293, 0.4297], ["Sb", 0.6347, 0.8717, 0.4298], ["Sb", 0.8777, 0.6242, 0.4347], ["Ga", 0.0036, 0.2533, 0.3819], ["Ga", 0.2485, 0.9953, 0.3816], ["Ga", 0.9978, 0.7479, 0.3827], ["Ga", 0.2494, 0.5004, 0.3815], ["Ga", 0.502, 0.2492, 0.3823], ["Ga", 0.7531, 0.0021, 0.3818], ["Ga", 0.4997, 0.7476, 0.3841], ["Ga", 0.7487, 0.5022, 0.3844], ["Sb", 0.125, 0.125, 0.3339], ["Sb", 0.375, 0.375, 0.3339], ["Sb", 0.125, 0.625, 0.3339], ["Sb", 0.375, 0.875, 0.3339], ["Sb", 0.625, 0.125, 0.3339], ["Sb", 0.875, 0.375, 0.3339], ["Sb", 0.625, 0.625, 0.3339], ["Sb", 0.875, 0.875, 0.3339], ["Ga", 0.0, 0.0, 0.2862], ["Ga", 0.25, 0.25, 0.2862], ["Ga", 0.0, 0.5, 0.2862], ["Ga", 0.25, 0.75, 0.2862], ["Ga", 0.5, 0.0, 0.2862], ["Ga", 0.75, 0.25, 0.2862], ["Ga", 0.5, 0.5, 0.2862], ["Ga", 0.75, 0.75, 0.2862], ["Sb", 0.125, 0.375, 0.2385], ["Sb", 0.375, 0.125, 0.2385], ["Sb", 0.125, 0.875, 0.2385], ["Sb", 0.375, 0.625, 0.2385], ["Sb", 0.625, 0.375, 0.2385], ["Sb", 0.875, 0.125, 0.2385], ["Sb", 0.625, 0.875, 0.2385], ["Sb", 0.875, 0.625, 0.2385], ["Ga", 0.0, 0.25, 0.1908], ["Ga", 0.25, 0.0, 0.1908], ["Ga", 0.0, 0.75, 0.1908], ["Ga", 0.25, 0.5, 0.1908], ["Ga", 0.5, 0.25, 0.1908], ["Ga", 0.75, 0.0, 0.1908], ["Ga", 0.5, 0.75, 0.1908], ["Ga", 0.75, 0.5, 0.1908], ["Sb", 0.125, 0.125, 0.1431], ["Sb", 0.375, 0.375, 0.1431], ["Sb", 0.125, 0.625, 0.1431], ["Sb", 0.375, 0.875, 0.1431], ["Sb", 0.625, 0.125, 0.1431], ["Sb", 0.875, 0.375, 0.1431], ["Sb", 0.625, 0.625, 0.1431], ["Sb", 0.875, 0.875, 0.1431], ["Ga", 0.9924, 0.0006, 0.0931], ["Ga", 0.2462, 0.2568, 0.0953], ["Ga", 0.9974, 0.5022, 0.0963], ["Ga", 0.248, 0.7551, 0.0932], ["Ga", 0.5042, 0.9955, 0.0943], ["Ga", 0.7473, 0.2546, 0.0948], ["Ga", 0.4907, 0.5066, 0.0954], ["Ga", 0.7504, 0.7569, 0.0922], ["Sb", 0.1083, 0.3706, 0.0482], ["Sb", 0.3816, 0.131, 0.0511], ["Sb", 0.1083, 0.8666, 0.0445], ["Sb", 0.3712, 0.6272, 0.0426], ["Sb", 0.6198, 0.3836, 0.0489], ["Sb", 0.8583, 0.1254, 0.0436], ["Sb", 0.6247, 0.88, 0.0392], ["Sb", 0.8891, 0.6374, 0.0474], ["Ga", 0.0022, 0.2205, 0.9956], ["Ga", 0.2236, 0.0286, 0.0144], ["Ga", 0.0094, 0.7247, 0.9796], ["Ga", 0.204, 0.5235, 0.0044], ["Ga", 0.4976, 0.258, 0.0022], ["Ga", 0.7436, 0.0098, 0.985], ["Ga", 0.5326, 0.7181, 0.9957], ["Ga", 0.738, 0.5272, 0.0087], ["O", 0.3812, 0.0537, 0.6865], ["O", 0.5916, 0.1097, 0.498], ["O", 0.0713, 0.8408, 0.9426], ["Ti", 0.878, 0.4028, 0.9213], ["O", 0.8752, 0.3971, 0.8595], ["O", 0.6676, 0.2185, 0.6517], ["Ti", 0.9736, 0.08, 0.6167], ["Zr", 0.7343, 0.9707, 0.8649], ["O", 0.1222, 0.022, 0.8913], ["O", 0.0088, 0.227, 0.6457], ["O", 0.6045, 0.5963, 0.5932], ["O", 0.2012, 0.4168, 0.7789], ["O", 0.8367, 0.6498, 0.8046], ["O", 0.8972, 0.9334, 0.5974], ["O", 0.1527, 0.1654, 0.9946], ["O", 0.0516, 0.3119, 0.7347], ["O", 0.8075, 0.6011, 0.8771], ["Ti", 0.5978, 0.8634, 0.7849], ["O", 0.1017, 0.6037, 0.9713], ["Ti", 0.7033, 0.6725, 0.842], ["O", 0.9761, 0.5022, 0.5462], ["O", 0.5831, 0.5091, 0.736], ["O", 0.658, 0.6368, 0.9795], ["O", 0.2141, 0.6203, 0.6095], ["Ti", 0.3647, 0.8717, 0.5474], ["Ti", 0.6232, 0.8856, 0.6858], ["Ti", 0.9453, 0.6194, 0.6738], ["Ti", 0.6449, 0.186, 0.9144], ["Ti", 0.2858, 0.1741, 0.6885], ["Ti", 0.1973, 0.7008, 0.8444], ["Ti", 0.3158, 0.7185, 0.6345], ["Ti", 0.6286, 0.1823, 0.5427], ["Zr", 0.0158, 0.0652, 0.8436], ["Ti", 0.6887, 0.6651, 0.6326], ["O", 0.8927, 0.3842, 0.4909], ["O", 0.1009, 0.2079, 0.8276], ["Ti", 0.3873, 0.3464, 0.5539], ["O", 0.76, 0.4358, 0.7576], ["O", 0.7641, 0.9815, 0.6805], ["O", 0.1146, 0.1047, 0.5933], ["Ti", 0.4237, 0.0256, 0.7505], ["Ti", 0.871, 0.8908, 0.6537], ["O", 0.2326, 0.4559, 0.9516], ["O", 0.2603, 0.2625, 0.5628], ["O", 0.4455, 0.9552, 0.5898], ["Ti", 0.4611, 0.5747, 0.5879], ["O", 0.2447, 0.7229, 0.7818], ["O", 0.6396, 0.5436, 0.8236], ["O", 0.0114, 0.5948, 0.6257], ["O", 0.5084, 0.2685, 0.5585], ["O", 0.9006, 0.9535, 0.8844], ["O", 0.2799, 0.0363, 0.7589], ["O", 0.8646, 0.9239, 0.9732], ["O", 0.4164, 0.3952, 0.8826], ["Ti", 0.0672, 0.6067, 0.5712], ["O", 0.6289, 0.2985, 0.8125], ["Ti", 0.1344, 0.0046, 0.7478], ["O", 0.3239, 0.2775, 0.82], ["Ti", 0.4261, 0.9433, 0.6426], ["O", 0.1408, 0.4207, 0.6024], ["Ti", 0.1618, 0.1198, 0.9386], ["O", 0.2394, 0.0007, 0.9557], ["O", 0.6503, 0.7082, 0.8944], ["O", 0.4533, 0.6941, 0.7454], ["O", 0.2068, 0.6463, 0.8981], ["O", 0.5725, 0.0038, 0.6554], ["O", 0.8793, 0.8774, 0.747], ["O", 0.3399, 0.2641, 0.7274], ["O", 0.2426, 0.2259, 0.914], ["O", 0.3565, 0.3493, 0.4953], ["Ti", 0.1451, 0.266, 0.5977], ["O", 0.9515, 0.4702, 0.6986], ["O", 0.2713, 0.7032, 0.6914], ["Zr", 0.9367, 0.5448, 0.8368], ["Ti", 0.0147, 0.199, 0.7025], ["Ti", 0.7219, 0.528, 0.7068], ["Ti", 0.6209, 0.4392, 0.7867], ["O", 0.3671, 0.4381, 0.6025], ["O", 0.8687, 0.2535, 0.7085], ["O", 0.0663, 0.6297, 0.7226], ["O", 0.3748, 0.4891, 0.7254], ["O", 0.8765, 0.7125, 0.9478], ["Ti", 0.7602, 0.6437, 0.9313], ["O", 0.7921, 0.4956, 0.953], ["O", 0.3393, 0.8808, 0.8979], ["O", 0.8267, 0.643, 0.723], ["O", 0.0926, 0.9821, 0.7993], ["O", 0.0112, 0.7392, 0.5606], ["Ti", 0.915, 0.8481, 0.5472], ["O", 0.1821, 0.4627, 0.687], ["O", 0.7222, 0.4135, 0.6759], ["O", 0.7189, 0.053, 0.9278], ["O", 0.0054, 0.0952, 0.9507], ["Ti", 0.2409, 0.4813, 0.6339], ["O", 0.6154, 0.6264, 0.6792], ["Ti", 0.4697, 0.5903, 0.7069], ["O", 0.4927, 0.135, 0.7777], ["O", 0.7116, 0.1354, 0.8526], ["O", 0.2434, 0.2536, 0.6449], ["O", 0.0776, 0.6201, 0.8313], ["O", 0.8059, 0.5913, 0.6481], ["O", 0.6331, 0.9914, 0.8103], ["O", 0.5536, 0.9483, 0.7333], ["Ti", 0.692, 0.0857, 0.6354], ["O", 0.6751, 0.7952, 0.74], ["O", 0.4669, 0.4086, 0.7943], ["O", 0.9248, 0.181, 0.8737], ["O", 0.5939, 0.9124, 0.8851], ["O", 0.0277, 0.981, 0.5282], ["O", 0.8593, 0.259, 0.7954], ["O", 0.4105, 0.7129, 0.5843], ["O", 0.4019, 0.3257, 0.9672], ["O", 0.1787, 0.4159, 0.8743], ["O", 0.8674, 0.0234, 0.8115], ["Zr", 0.8145, 0.2966, 0.6492], ["Ti", 0.1344, 0.5293, 0.915], ["Ti", 0.9039, 0.3599, 0.5502], ["O", 0.2741, 0.9916, 0.5395], ["O", 0.7255, 0.1149, 0.7542], ["Ti", 0.0806, 0.4696, 0.7282], ["O", 0.9821, 0.0832, 0.7415], ["O", 0.7589, 0.2572, 0.5307], ["O", 0.8363, 0.1397, 0.6191], ["O", 0.1595, 0.1583, 0.4957], ["Ti", 0.8205, 0.2554, 0.8525], ["O", 0.498, 0.8196, 0.6643], ["O", 0.8913, 0.8764, 0.4881], ["Zr", 0.4831, 0.7953, 0.8896], ["O", 0.523, 0.2048, 0.8784], ["O", 0.7354, 0.818, 0.8175], ["O", 0.2942, 0.8611, 0.6327], ["O", 0.1334, 0.8725, 0.7233], ["Ti", 0.319, 0.3516, 0.9247], ["O", 0.4732, 0.7465, 0.9457], ["O", 0.9881, 0.5124, 0.9036], ["O", 0.0157, 0.2739, 0.5623], ["O", 0.3607, 0.7073, 0.847], ["O", 0.1526, 0.1211, 0.7038], ["O", 0.4294, 0.8957, 0.7878], ["Ti", 0.8513, 0.0254, 0.7569], ["O", 0.5946, 0.1989, 0.9653], ["Ti", 0.8109, 0.753, 0.7611], ["O", 0.9431, 0.7733, 0.6688], ["Ti", 0.9639, 0.954, 0.9362], ["Ti", 0.1746, 0.7327, 0.7301], ["O", 0.1507, 0.8306, 0.8585], ["O", 0.725, 0.809, 0.6441], ["O", 0.6533, 0.0794, 0.5811], ["Ti", 0.8897, 0.353, 0.7561], ["O", 0.5467, 0.7491, 0.8201], ["O", 0.9569, 0.3221, 0.9545], ["Ti", 0.463, 0.3055, 0.8434], ["Ti", 0.6366, 0.1435, 0.7961], ["Ti", 0.3971, 0.7503, 0.794], ["O", 0.2628, 0.7735, 0.5311], ["O", 0.8336, 0.3822, 0.5981], ["O", 0.9775, 0.4581, 0.7829], ["Ti", 0.3418, 0.3813, 0.7618], ["O", 0.9781, 0.0069, 0.6633], ["O", 0.7506, 0.2953, 0.9071], ["O", 0.4544, 0.4955, 0.5366], ["O", 0.4122, 0.594, 0.6495], ["O", 0.4536, 0.8909, 0.5054], ["Ti", 0.1836, 0.3263, 0.8288], ["Ti", 0.152, 0.0646, 0.5375], ["O", 0.7919, 0.7725, 0.5401], ["O", 0.1249, 0.5988, 0.5101], ["Ti", 0.1997, 0.8924, 0.9081]]}, "definitions": "The barrier for holes is the channel's valence edge less the insulator's, and that for electrons is the insulator's conduction edge less the channel's. By our own rule, the glass's valence edge passes over one filled level for every 20 anions, which in oxides usually puts it 0.2 to 0.7 eV under the highest, and with nitrogen can put it further. Its conduction edge passes over up to as many empty levels that are spread over fewer than ten atoms.", "run_times": ["r²SCAN and HSE06 on the channel's crystal in our DFT code (8 atoms): 64 s on 16 vCPUs (AMD EPYC).", "melt, quench and vibrations of the glass with PET-MAD, 6 runs (102 atoms): 1,871 to 3,181 s each on 4 vCPUs (AMD EPYC).", "r²SCAN relaxation of the glass in our DFT code, 6 runs (102 atoms): 281 to 571 s each on 16 vCPUs (AMD EPYC, Intel Xeon).", "levels of the glass in our DFT code, once with HSE06 and twice with dielectric-dependent PBE0, 6 runs (102 atoms): 290 to 470 s each on 16 vCPUs (AMD EPYC, Intel Xeon).", "melt and quench of the insulator on the channel with PET-MAD, 10 runs (256 atoms): 940 to 3,460 s each on 16 vCPUs (AMD EPYC, Intel Xeon).", "r²SCAN relaxation of the stack in our DFT code, 10 runs (256 atoms): 298 to 806 s each on 16 vCPUs (AMD EPYC, Intel Xeon)."]}